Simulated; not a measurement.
{"formula": "Ba2Cu2Te4O11Br2", "space_group": "P-1", "property": "orbital make-up of the electronic states", "method": {"name": "r²SCAN+U (U = 3 eV on Cu), with Löwdin's projections of the states", "program": "our DFT code", "known_error": "In our tests on eleven compounds of Cr to Ni, VASP's U, which acts on other orbitals than our DFT code's, gave the d states 1 to 9 points more of the valence edge, in one made the lowest empty state another band's, and moved the d states' centre up by up to 0.4 eV and the anion's p down by up to 0.6 in the five where those were compared, while another choice of orbitals often changes a share by 10 to 60% of itself."}, "notes": ["Our DFT code projects the states on free atoms' orbitals, made orthogonal by Löwdin's method, and our own script averages over energy, so counts and shares are approximate.", "A shell's centre is the mean energy of the middle 80% of its filled states, over all its element's atoms, and its marks are the means around their 10% and 90% points. Its count includes its share of the bonds, so a formally empty shell has one too.", "What a shell has below the lowest energy that is counted, as in the 2s bands of N, O and F, is left out, so its count can be short.", "Energies are from the valence-band top, and states are counted down to −12 eV, or −17 for Ba 5p and Te 5s. A shell may have gaps between its marks, so its centre is a mean and needn't be a level. Weight in a distant band can pull a mark far out, and the centre too.", "The U lowers the filled states of the shell that it acts on and raises the empty ones, so these figures depend on its size.", "The shares of the highest filled and the lowest empty state are means over any states that are degenerate with them. Those within 0.3 eV can differ, since a flatter band nearby can outweigh that state.", "The rest of the states lies in shells that aren't named, such as most elements' outer s, or in no orbital, as between the atoms. Most metals' empty p shells aren't projected on, so their neighbours' counts and shares take in part of that weight.", "The empty d shell of Ba is projected on for the shares, and not for the counts.", "The d shell of Ba is wide enough to take in part of the neighbours' states, so its weight in the filled states can be too high.", "These states are calculated without spin–orbit coupling, which would split Ba 5p, Br 4p and Te 5p.", "The remaining notes are on the crystal's structure and ground state.", "In our tests on ten oxides and oxychlorides of divalent Cu, the gap in r²SCAN with a U missed measured ones by 0.4 eV on average, and was from 1.0 too narrow to 0.4 too wide.", "r²SCAN+U can choose the wrong magnetic order, or give one to a crystal that really has none."], "caution": "The crystal's structure or ground state is in some doubt; see the notes after the results.", "structure": {"cell": {"a": 9.306, "b": 9.308, "c": 9.51, "alpha": 99.66, "beta": 99.56, "gamma": 108.33}, "sites": [["Ba", "2i", 0.2317, 0.4818, 0.4308], ["Ba", "2i", 0.2652, 0.0175, 0.5701], ["Cu", "2i", 0.0507, 0.3005, 0.7011], ["Cu", "2i", 0.4509, 0.2011, 0.3005], ["Te", "2i", 0.0428, 0.067, 0.2156], ["Te", "2i", 0.2039, 0.6958, 0.7997], ["Te", "2i", 0.3151, 0.7927, 0.213], ["Te", "2i", 0.4441, 0.4588, 0.8048], ["Br", "2i", 0.1085, 0.3558, 0.0454], ["Br", "2i", 0.3316, 0.0841, 0.956], ["O", "2i", 0.008, 0.0767, 0.6661], ["O", "2i", 0.0387, 0.7989, 0.6768], ["O", "2i", 0.0721, 0.5071, 0.6669], ["O", "2i", 0.1726, 0.739, 0.3299], ["O", "2i", 0.2448, 0.1765, 0.3357], ["O", "2i", 0.2591, 0.3219, 0.6723], ["O", "2i", 0.3254, 0.761, 0.6659], ["O", "2i", 0.3462, 0.5995, 0.8882], ["O", "2i", 0.4265, 0.993, 0.3313], ["O", "2i", 0.4492, 0.7076, 0.3124], ["O", "2i", 0.4868, 0.424, 0.3297]], "relaxed_in": "r²SCAN+U (U = 3 eV on Cu)", "starting_structure": "a calculated one from the Materials Project"}, "values": {"filled_shells": {"Ba 5p": {"electrons_per_atom": 6.0, "centre_eV": -11.1, "lower_mark_eV": -11.2, "upper_mark_eV": -10.1}, "Cu 3d": {"electrons_per_atom": 9.2, "centre_eV": -3.95, "lower_mark_eV": -5.9, "upper_mark_eV": -2.2}, "Te 5s": {"electrons_per_atom": 1.3, "centre_eV": -8.76, "lower_mark_eV": -11.2, "upper_mark_eV": -1.6}, "Te 5p": {"electrons_per_atom": 1.9, "centre_eV": -4.76, "lower_mark_eV": -6.8, "upper_mark_eV": -1.8}, "Br 4p": {"electrons_per_atom": 5.7, "centre_eV": -1.19, "lower_mark_eV": -2.6, "upper_mark_eV": -0.4}, "O 2p": {"electrons_per_atom": 5.1, "centre_eV": -3.24, "lower_mark_eV": -6.7, "upper_mark_eV": -1.4}}, "shares_within_0.3_eV_of_the_valence_band_top_percent": {"Br 4p": 68, "O 2p": 17, "Te 5s": 7, "Te 5p": 6, "Cu 3d": 1, "Ba 5d": 1, "the rest": 1}, "shares_within_0.3_eV_of_the_conduction_band_bottom_percent": {"Cu 3d": 64, "O 2p": 26, "Te 5p": 4, "Ba 5d": 1, "the rest": 6}, "shares_of_the_highest_filled_state_percent": {"Br 4p": 66, "O 2p": 19, "Te 5s": 7, "Te 5p": 6, "Cu 3d": 2, "the rest": 1}, "shares_of_the_lowest_empty_state_percent": {"Cu 3d": 63, "O 2p": 23, "Te 5p": 6, "Ba 5d": 1, "the rest": 7}}, "ground_state": {"method": "r²SCAN+U", "program": "our DFT code", "energy_above_hull_meV_per_atom": 0, "magnetic_order": "ferrimagnetic"}, "notes_on_the_results": {"notes": ["The highest energy at which Ba 5p holds most of the states is −10.89 eV, with no empty range between that and the next filled states.", "The remaining notes are on the crystal's structure and ground state.", "Its opposed Cu moments are equal, as in an antiferromagnet, and it counts as ferrimagnetic only because no symmetry relates their sites.", "The electrons with a U may settle in several states, and this is the lowest that a search found in this cell."]}, "run_times": {"this_property": ["Our DFT code, r²SCAN+U single point with density of states, 2 runs (42 atoms, 3×3×3 k-mesh, 294-point k-mesh for the density of states, spin-polarised): 8.2 to 8.4 min each on 16 vCPUs (AMD EPYC).", "Of these, the runs added for the analysis of the shells (methods run: r²SCAN+U) used 2.2 vCPU-hours.", "Of these, the runs added for the analysis of the band edges (methods run: r²SCAN+U) used 2.3 vCPU-hours.", "A calculation may also rest on runs that weren't added for it."]}}